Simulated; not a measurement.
{"formula": "BaLaAlO4", "space_group": "P2_12_12_1", "property": "surface energy and band edges", "of": {"face": "(0 1 1)", "termination": "half a plane of O, with O at 0.37 Å beneath it as cut"}, "method": {"name": "r²SCAN on a slab, with HSE06 for the band edges that are marked so", "program": "dft", "known_error": "In our tests on ten faces, ionisation energies were on average 0.4 eV off in HSE06 and 0.8 in r²SCAN, and up to 1.1 and 1.7 too low (MgO), and seven faces' affinities 0.3 and 0.4 eV off on average, and up to 0.9 and 1.2; the surface energy is untested."}, "notes": ["The band edges are the crystal's own, and leave out the face's states in the gap.", "The cut leaves half of one plane on each side, and a face that ends in a whole plane can have very different values.", "The slab is bare and stoichiometric. A learned potential (PET-OMat) chose its cut and starting positions, from which r²SCAN relaxed it, with its middle held. A reconstruction may have been missed.", "The remaining notes are on the crystal's structure and ground state.", "The gap in r²SCAN is typically 20 to 30% too narrow, by our tests."], "caution": "Some of these results are doubtful; see the notes after them.", "values": {"surface_energy_J_per_m2": 1.04, "ionisation_energy_eV": 4.98, "electron_affinity_eV": -0.06, "ionisation_energy_hse06_eV": 5.67, "electron_affinity_hse06_eV": -0.39, "gap_at_face_eV": 3.11, "filled_surface_states_above_valence_top_eV": 0.4, "empty_surface_states_below_conduction_bottom_eV": 1.52, "tensile_surface_stress_averaged_over_directions_N_per_m": 0.8, "outer_atoms_move_out_from_slab_middle_A": {"O": -0.32}}, "structure": {"cell": {"a": 5.831, "b": 7.279, "c": 9.86}, "sites": [["Ba", "4a", 0.0126, 0.0859, 0.419], ["La", "4a", 0.0157, 0.2472, 0.8028], ["Al", "4a", 0.0174, 0.5271, 0.4161], ["O", "4a", 0.0053, 0.4154, 0.5753], ["O", "4a", 0.1177, 0.7496, 0.4492], ["O", "4a", 0.2414, 0.4359, 0.3159], ["O", "4a", 0.2409, 0.9874, 0.1726]], "relaxed_in": "r²SCAN", "starting_structure": "a calculated one from the Materials Project", "slab": {"atoms": 84, "thickness_A": 17.6, "surface_cell": {"a": 5.83, "b": 12.26, "gamma": 90.0}}}, "ground_state": {"method": "r²SCAN", "program": "dft", "energy_above_hull_meV_per_atom": 0, "magnetic_order": "none"}, "notes_on_the_results": {"notes": ["The lowest of the face's empty states lies only 1.47 eV under the vacuum level, and so may reach well outside the face.", "The cut breaks 16.8 Ba–O (2.85 to 3.05 Å) and 8.4 La–O (2.39 to 2.56 Å) bonds per nm², besides 5.6 Ba–O (3.40 Å) contacts, for the two new faces together."]}, "run_times": {"this_property": ["The learned potential PET-OMat, first guess at the structure, which DFT may not use (28 atoms): 8 s on 4 vCPUs (Intel Xeon).", "The learned potential PET-OMat, screening and relaxations of candidate slabs, 4 runs (at most 128 atoms): from 2.0 min (1 face) to 11 min (13 faces) on 16 vCPUs, summing to 18 min.", "r²SCAN relaxation in a fixed cell, 9 runs (cell with vacuum): from 36 s (56 atoms, 9 k-points, 6 steps) to 2.3 min (84 atoms, 6 k-points, 13 steps) on 16 vCPUs (AMD EPYC), summing to 10 min.", "r²SCAN single point, 11 runs (cell with vacuum): from 17 s (56 atoms, 6 k-points) to 74 s (84 atoms, 12 k-points) on 16 vCPUs (AMD EPYC), summing to 7.0 min.", "r²SCAN single point, 4 runs: from 29 s (28 atoms, 36 k-points) to 39 s (28 atoms, 48 k-points) on 4 vCPUs (AMD EPYC), summing to 2.3 min.", "r²SCAN single point with band energies, 4 runs (84 atoms, cell with vacuum): from 2.1 min to 2.2 min (both of those: 12 k-points, bands at 18 k-points) on 16 vCPUs, summing to 8.6 min.", "r²SCAN single point with band energies, 2 runs (28 atoms, bands at 1 k-point): 20 s (18 k-points) and 29 s (24 k-points) on 4 vCPUs (AMD EPYC).", "HSE06 single point with band energies (28 atoms, 18 k-points, bands at 2 k-points): 38 s on 16 vCPUs (AMD EPYC).", "HSE06 single point, 3 runs (56 atoms, cell with vacuum): from 22 min to 47 min (both of those: 6 k-points) on 16 vCPUs, summing to 1.7 h.", "Together these used 40 vCPU-hours.", "These runs were for 5 cuts of its faces together."]}}